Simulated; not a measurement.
{"formula": "K2NiO2", "space_group": "I4/mmm", "property": "effective masses", "method": {"name": "r²SCAN+U without spin–orbit coupling or phonons, as the bare bands' conductivity masses, averaged over each edge's carriers at 300 K", "program": "The DFT code and BoltzTraP2 26.3.1"}, "notes": ["A carrier's mass is the harmonic mean over directions.", "The distance to the next band is the least at one k-point, among the states within 0.1 eV of the edge.", "The masses are averaged over magnetic domains.", "The moments are held in their order, which a real crystal may have lost at 300 K. Another order, even of nearly the same energy, can halve or double a heavy mass.", "Values are capped at 50 mₑ. A heavier mass is only rough, and the interpolation's noise can make it far too light.", "These masses can depend strongly on the U, and with the same U two codes differed by a quarter in one of our tests. Real carriers in such a crystal may hop as small polarons, which are left out.", "The remaining notes are on the crystal's structure and ground state.", "In our tests on oxides, the gap in r²SCAN with a U missed measured ones by 0.5 eV on average, and was about as often too wide as too narrow.", "r²SCAN+U can choose the wrong magnetic order, or give one to a crystal that really has none."], "caution": "Some of these results are doubtful; see the notes after them.", "structure": {"cell": {"a": 3.913, "c": 12.846}, "sites": [["K", "4e", 0, 0, 0.3431], ["Ni", "2a", 0, 0, 0], ["O", "4e", 0, 0, 0.1321]], "relaxed_in": "r²SCAN+U (U = 2.4 eV on Ni)", "starting_structure": "a measured one from the Crystallography Open Database"}, "values": {"electron_mass_mₑ": 15, "electron_masses_by_direction_mₑ": {"in the ab plane": 12, "along c": 34}, "electron_density_of_states_mass_mₑ": 22, "effective_density_of_conduction_states_at_300_K_per_cm3": 2.6e+21, "distance_to_the_next_conduction_band_of_its_spin_eV": 0.0, "hole_mass_mₑ": 2.6, "hole_masses_by_direction_mₑ": {"in the ab plane": 1.8, "along c": "over 50"}, "hole_density_of_states_mass_mₑ": 5.0, "effective_density_of_valence_states_at_300_K_per_cm3": 2.8e+20, "distance_to_the_next_valence_band_of_its_spin_eV": 0.03}, "ground_state": {"method": "r²SCAN+U", "program": "dft", "energy_above_hull_meV_per_atom": 0, "magnetic_order": "antiferromagnetic"}, "notes_on_the_results": {"notes": ["Holes: 1.75 mₑ in the ab plane and 300 along c, with a harmonic mean of 2.62. Their density-of-states mass, with all bands and valleys, is 4.99 mₑ. At the edge's own wavevector, the next band of its spin lies 0.10 eV lower. Among the states within 0.1 eV of the edge, that vertical distance falls to about 0.03 eV.", "The magnetic cell is twice as large as the crystal's primitive cell. That folds the bands, so the next band can be the same one, brought from another wavevector.", "The remaining notes are on the crystal's structure and ground state.", "The lowest calculated mixture of competing phases rests on the fitted energy of Ni, with which that metal's compounds are usually off by 0.1 eV for each of its atoms, and seldom by over 0.3. Alloys and other metal-rich compounds of Ni are left out in r²SCAN+U, and one of them might lower the mixture."], "on_the_method": {"known_error": "We have no test on magnets or on bands as narrow as its electrons', whose masses depend strongly on the functional and the U, and whose real carriers often hop as small polarons."}}, "run_times": {"this_property": ["r²SCAN+U single point with band energies, 5 runs (10 atoms, 200 k-points, spin-polarised): from 10 s (bands at 58 k-points) to 30 s (bands at 288 k-points) on 16 vCPUs, summing to 95 s.", "r²SCAN+U single point with band energies (10 atoms, 200 k-points, bands at 1 k-point, spin-polarised): 17 s on 4 vCPUs (AMD EPYC).", "BoltzTraP2, band interpolation and Boltzmann transport (10 atoms, 10 bands, 535 irreducible k-points): 6 s on 4 vCPUs (AMD EPYC).", "Together these used 27 vCPU-minutes."]}}